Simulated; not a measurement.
{"formula": "Ti6In2C", "space_group": "Fm-3m", "property": "optical response and colour of a metal", "method": {"name": "r²SCAN", "program": "dft", "known_error": "In our tests on 21 metals, its reflectance near 633 nm missed the measured one by 4 percentage points in the median, but by 19 to 28 in copper, TiN and AuAl₂, and in an earlier test by 38 in VN."}, "notes": ["The spectrum is that of independent particles, without local fields or spin–orbit coupling. The free electrons' damping isn't calculated, but taken as 0.1 eV. The transitions between bands are smeared by 0.1 eV, and their lifetimes, which would smooth peaks and dips, are left out.", "A reflectance is a flat surface's at normal incidence, and the colour is that of its mirror reflection in daylight. They and ε are means over polarisations. The film is free-standing and has that mean ε, and the sunlight is AM1.5G. The sphere is far smaller than the wavelength, and a value for a range is a mean over photon energy. The dip is the lowest clear local minimum from 390 to 750 nm, and its place is only rough.", "These are the figures of the magnetic order that is given, and can change much with that order. The plasma energy and colour can be far off if the moments are false.", "The lowest plasmon is taken as the first energy at which ε₁ rises through zero with an ε₂ under 2, or under 5 if that zero is sharp. The strongest peak of energy loss can lie far higher. Over 8 eV ε₁ often grazes zero, so the plasmon can be many eV wide, and another zero could have counted. Its energy hasn't been tested against measurement.", "The remaining notes are on the crystal's structure and ground state.", "r²SCAN can give a metal moments that are too large, or that the real one lacks, and can choose the wrong order."], "values": {"unscreened_plasma_energy_of_free_electrons_eV": 2.25, "lowest_plasmon_eV": 14.76, "interband_onset_eV": null, "reflectance_percent": {"450 nm": 52, "550 nm": 50, "633 nm": 54, "650 nm": 53}, "permittivity_at_633_nm": {"ε1": 5.6, "ε2": 25}, "dip_in_reflectance": {"wavelength_nm": 690, "reflectance_percent": 51}, "interband_ε2": {"0.5 eV": 50, "0.75 eV": 38, "1 eV": 23, "1.25 eV": 22, "1.5 eV": 27, "2 eV": 25, "3 eV": 13, "5 eV": 5.4}, "colour_CIELAB": {"L*": 77, "a*": 3, "b*": 1, "C*": 3}, "sunlight_absorbed_by_an_opaque_piece_percent": 47, "daylight_through_a_10_nm_film_percent": 23, "absorption_of_a_small_sphere_in_water_um2_per_um3": {"400 to 700 nm": 14, "700 to 1350 nm": 4.6}, "mean_interband_ε2_from_800_to_2500_nm": 31}, "structure": {"cell": {"a": 8.427}, "sites": [["Ti", "24e", 0.2524, 0, 0], ["In", "8c", 0.25, 0.25, 0.25], ["C", "4a", 0, 0, 0]], "relaxed_in": "r²SCAN", "starting_structure": "a calculated one from the Alexandria database"}, "ground_state": {"method": "r²SCAN", "program": "dft", "energy_above_hull_meV_per_atom": 30, "magnetic_order": "ferromagnetic"}, "notes_on_the_results": {"notes": ["The mean ε₁ first rises through zero at 0.28 eV, but with an ε₂ of 52 that is too damped to count as a plasmon. The lowest zero that is sharp, or has little loss, is the plasmon at 14.76 eV.", "Up to 8 eV, the mean ε₂ of the transitions between bands has local peaks of 56 at 0.6 eV and 13 at 5.9 eV. It is already over 1 at 0.3 eV, the lowest energy that is looked at, so no onset is given. A clear window, in which it stays under 1 just above the plasmon, is looked for only where the plasmon lies under 5 eV.", "Between 0.5 and 5 eV, a small sphere of it in water absorbs with its most prominent peak at 4.92 eV, where its cross-section for each volume is 74 μm² per μm³ and ε is −0.73 + 5.8i. The sphere's plasmon needs ε₁ near −3.5 and a small ε₂."]}, "run_times": {"this_property": ["r²SCAN single point with independent-particle optics (9 atoms, 864 k-points, 129 bands, k·p interpolation between the k-points, spin-polarised): 2.0 min on 4 vCPUs (AMD EPYC)."]}}